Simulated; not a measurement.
{"formula": "BaCuAs", "space_group": "P-6m2", "property": "relaxed structure and formation energy", "method": {"name": "r²SCAN+rVV10", "program": "dft", "known_error": "On compounds with a large volume per atom in our tests, it missed measured formation enthalpies by 0.06 eV per atom and volumes by 1.7% on average. Its competing phases and elements may have used any of our builds. Put on one zero, their energies agreed within 0.13 meV per atom in nine of ten, but about one magnetic run in fifty ended in another state."}, "notes": ["A learned potential took the relaxation's first steps, and DFT finished it. No distortion of lower symmetry was looked for, except any that an order of spins or orbitals brings, so the crystal may be unstable against one.", "The hull is built from a list of measured and predicted phases of these elements, in the same method. Most of those were relaxed by a learned potential and then loosely by DFT, which in a few left the potential's cell as it was.", "In our tests the cohesive energies of 22 transition metals missed by 0.4 eV per atom on average, and a compound carries its elements' errors in proportion.", "The formation energy is relative to bcc Ba, fcc Cu and grey As."], "caution": "Some of these results are doubtful; see the notes after them.", "values": {"formation_energy_eV_per_atom": -0.908, "energy_above_hull_meV_per_atom": 0, "cohesive_energy_eV_per_atom": 4.05, "band_gap_eV": 0.18, "gap_is_direct": false, "least_direct_gap_eV": 0.92, "density_g_per_cm3": 6.21, "volume_Å3_per_atom": 24.6, "magnetic_order": "none", "dimensions_of_bonding": 3, "is_polar": false, "nearest_neighbours_Å": {"Cu–As": 2.48, "Ba–Cu": 3.39}, "neighbours": {"Ba": "6 Cu at 3.39 Å and 6 As at 3.39 Å [BaAs₆ trigonal prism]", "Cu": "3 As at 2.48 Å and 6 Ba at 3.39 Å [CuAs₃ trigonal plane]", "As": "3 Cu at 2.48 Å and 6 Ba at 3.39 Å [AsCu₃Ba₆ tricapped trigonal prism]"}, "lowest_mixture_of_other_formulas": [{"formula": "Ba5As4", "space_group": "Cmce", "share_of_atoms": 0.375, "formation_energy_eV_per_atom": -1.375, "structure_is_by_analogy": true}, {"formula": "Cu", "share_of_atoms": 0.333}, {"formula": "Ba3As4", "space_group": "Fdd2", "share_of_atoms": 0.292, "formation_energy_eV_per_atom": -1.213, "structure_is_by_analogy": true}], "energy_above_that_mixture_meV_per_atom": -39}, "structure": {"cell": {"a": 4.292, "c": 4.626}, "sites": [["Ba", "1a", 0, 0, 0], ["Cu", "1d", "1/3", "2/3", 0.5], ["As", "1f", "2/3", "1/3", 0.5]], "relaxed_in": "r²SCAN+rVV10", "before_relaxation": {"source": "a calculated one from the Alexandria database", "space_group": "P-6m2", "cell": {"a": 4.353, "c": 4.696}, "sites": [["Ba", "1a", 0, 0, 0], ["Cu", "1d", "1/3", "2/3", 0.5], ["As", "1f", "2/3", "1/3", 0.5]]}}, "notes_on_the_results": {"notes": ["With a gap as narrow as this crystal's, r²SCAN+rVV10 can put the wrong valley lowest, as it does in Ge.", "Through its 6 As, Ba shares faces with 2 Ba, edges with 6 Ba and 6 Cu, and corners with 12 Ba (Ba–As–Ba 137°) and 6 Cu. Through its 3 As, Cu shares edges with 6 Ba, and corners with 6 Ba and 6 Cu (Cu–As–Cu 120°).", "Another structure of this formula, one from the Materials Project in space group P6_3/mmc, lies 4 meV per atom below the crystal, which counts as a tie, and has nearly the same volume.", "No moments survive from a start with parallel spins.", "The band gap is indirect, from A to a point near k = (0.37, 0.01, 0.5). The least direct gap lies at Γ. Here k is in the reciprocal axes of the conventional cell.", "In r²SCAN+rVV10, a gap as narrow as this crystal's is often half the real one, or less."]}, "run_times": {"relaxation_and_ground_state": ["The learned potential PET-MAD, first guess at the structure, which DFT may not use (3 atoms): 10 s on 4 vCPUs (AMD EPYC).", "r²SCAN+rVV10 single point, 5 runs (3 atoms): from 7 s (6×6×6 k-mesh, light settings) to 11 s (135 k-points, spin-polarised) on 4 vCPUs (AMD EPYC), summing to 44 s.", "r²SCAN+rVV10 relaxation (3 atoms, 294 k-points, 5 steps): 8 s on 4 vCPUs (AMD EPYC).", "r²SCAN+rVV10 single point with band energies, 3 runs (3 atoms, 7×7×7 k-mesh): from 7 s (bands at 14 k-points) to 14 s (bands at 153 k-points) on 4 vCPUs (AMD EPYC), summing to 32 s.", "Together these used 6.3 vCPU-minutes."]}}